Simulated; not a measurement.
{"formula": "K2NiO2", "space_group": "I4/mmm", "property": "band gap and magnetic moments under pressure", "method": {"name": "r²SCAN+U (U = 2.4 eV on Ni), from cells of slightly less and more volume with the shape and atoms relaxed, at 0 K", "program": "dft", "known_error": "In our tests of r²SCAN on nine mostly stiff crystals without moments, the gap's dE/d ln V was on average 1.0 eV from the measured one and its dE/dP 7 meV per GPa, though a soft crystal's error per GPa can be many times that, and those tests say nothing of a magnet's slopes."}, "notes": ["The remaining notes are on the crystal's structure and ground state.", "In our tests on oxides, the gap in r²SCAN with a U missed measured ones by 0.5 eV on average, and was about as often too wide as too narrow.", "r²SCAN+U can choose the wrong magnetic order, or give one to a crystal that really has none."], "caution": "Some of these results are doubtful; see the notes after them.", "structure": {"cell": {"a": 3.913, "c": 12.846}, "sites": [["K", "4e", 0, 0, 0.3431], ["Ni", "2a", 0, 0, 0], ["O", "4e", 0, 0, 0.1321]], "relaxed_in": "r²SCAN+U (U = 2.4 eV on Ni)", "starting_structure": "a measured one from the Crystallography Open Database"}, "values": {"gap_slope_with_pressure_meV_per_GPa": -38.0, "gap_slope_with_log_volume_eV": 1.25, "least_direct_gap_slope_with_log_volume_eV": 0.86, "log_moment_slope_with_log_volume": 0.05, "hydrostatic_bulk_modulus_GPa": 32.9}, "ground_state": {"method": "r²SCAN+U", "program": "dft", "energy_above_hull_meV_per_atom": 0, "band_gap_eV": 2.63, "magnetic_order": "antiferromagnetic"}, "notes_on_the_results": {"notes": ["With 2% less and more volume (steps of 0.02 in ln V), and the shape and atoms relaxed, in the same magnetic order, the pressure changes by +0.69 and −0.62 GPa, which is a bulk modulus of 32.9 GPa. Each 1% of volume changes a by 0.42% and c by 0.16%.", "The r²SCAN+U gap changes by −26 meV when squeezed and by +24 meV when stretched, so dE/d ln V is 1.25 eV and dE/dP is −38.0 meV per GPa.", "The least direct gap changes by −19 meV when squeezed and by +15 meV when stretched, so its dE/d ln V is 0.86 eV and its dE/dP is −26.2 meV per GPa.", "The integral of the spin density's size, which is 0.46 μB per atom, changes by −0.11% when squeezed and by +0.10% when stretched, so d ln m/d ln V is 0.05.", "A slope of under 1 eV in the volume is within the method's error, so even its sign is unsure.", "The remaining notes are on the crystal's structure and ground state.", "The lowest calculated mixture of competing phases rests on the fitted energy of Ni, with which that metal's compounds are usually off by 0.1 eV for each of its atoms, and seldom by over 0.3. Alloys and other metal-rich compounds of Ni are left out in r²SCAN+U, and one of them might lower the mixture."]}, "run_times": {"this_property": ["r²SCAN+U relaxation in a fixed cell, 6 runs (10 atoms, 200 k-points, spin-polarised): from 11 s (2 steps) to 15 s (3 steps) on 16 vCPUs (AMD EPYC), summing to 77 s.", "r²SCAN+U single point with band energies, 3 runs (10 atoms, 200 k-points, bands at 48 k-points, spin-polarised): 10 to 15 s each on 16 vCPUs (AMD EPYC), summing to 37 s.", "Together these used 30 vCPU-minutes."]}}